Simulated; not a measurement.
{"formula": "UNb2O7", "space_group": "Cmcm", "property": "Bader charges", "method": {"name": "r²SCAN+U (U = 1 eV on uranium), with Bader's analysis of the density", "program": "our DFT code", "known_error": "In our tests on over 100 crystals, our DFT code's and VASP's mean charges of an element differed by 0.01 e in the median, and by about 0.3 e at most, in perchlorates, where our DFT code's match a calculation with all the electrons."}, "notes": ["Sites are numbered by element in the order of the structure's list, and are given only where an element's atoms differ by 0.05 e or more.", "A Bader charge is not an oxidation state: in a salt it's usually smaller, and in an alloy it also counts how the atoms share the space.", "Our own script averages the atoms' charges, and gives any maximum of the density on a bond between two like atoms of a non-metal or metalloid to those atoms.", "Electrons between the atoms, as in an electride, count as an atom's unless the density has a maximum there.", "The values leave out spin–orbit coupling.", "The remaining notes are on the crystal's structure and ground state.", "The ground state's moments on uranium are the spins alone, without the orbital moments that spin–orbit coupling brings. The real moments on uranium, and their order, may be quite different, or they may vanish.", "r²SCAN+U can choose the wrong magnetic order, or give one to a crystal that really has none."], "caution": "The crystal's structure or ground state is in some doubt; see the notes after the results.", "values": {"mean_charges_e": {"U": 2.73, "Nb": 2.86, "O": -1.21}, "charges_of_unlike_sites_e": {"Nb1": 2.83, "Nb2": 2.89, "O1": -1.13, "O2": -1.2, "O3": -1.26, "O4": -1.19, "O5": -1.24}, "mean_basin_volumes_Å3": {"U": 16.5, "Nb": 9.3, "O": 13.6}}, "structure": {"cell": {"a": 3.809, "b": 21.263, "c": 6.447}, "sites": [["U", "4c", 0, 0.1439, 0.25], ["Nb", "4c", 0, 0.336, 0.25], ["Nb", "4c", 0, 0.9763, 0.25], ["O", "4c", 0, 0.2514, 0.25], ["O", "4c", 0, 0.4529, 0.25], ["O", "4c", 0, 0.8639, 0.25], ["O", "8f", 0, 0.051, 0.0638], ["O", "8f", 0, 0.3472, 0.5506]], "relaxed_in": "r²SCAN+U (U = 1 eV on uranium)", "starting_structure": "a measured one from the Crystallography Open Database"}, "ground_state": {"method": "r²SCAN+U", "program": "our DFT code", "energy_above_hull_meV_per_atom": 0, "magnetic_order": "ferromagnetic", "kind_of_order_is_decided_in_this_method": false}, "notes_on_the_results": {"notes": ["The remaining notes are on the crystal's structure and ground state.", "The magnetic order is undecided, since the lowest states are too close to rank with confidence.", "The gap depends on the order: in r²SCAN+U and on the same k-points, another state, with opposed spins and no net moment, has a gap of 0.35 eV.", "The crystal comes out as a metal with its U, which suits insulators: a U favours moments, and an order of charges or orbitals that would open a gap can be missed."]}, "run_times": {"this_property": ["Our DFT code, r²SCAN+U single point with Bader charges (20 atoms, 360 k-points, spin-polarised): 56 s on 16 vCPUs (AMD EPYC)."]}}